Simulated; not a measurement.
{"formula": "Hf4RhAl", "space_group": "I422", "property": "relaxed structure and formation energy", "method": {"name": "r²SCAN", "program": "dft", "known_error": "On alloys and other crystals with few anions or none in our tests, it missed measured formation enthalpies by 0.05 eV per atom and volumes by 1.5% on average. Its competing phases and elements may have used any of our builds. Put on one zero, their energies agreed within 0.13 meV per atom in nine of ten, but about one magnetic run in fifty ended in another state."}, "notes": ["A learned potential took the relaxation's first steps, and DFT finished it. No distortion of lower symmetry was looked for, except any that an order of spins or orbitals brings, so the crystal may be unstable against one.", "The values with spin–orbit coupling rest on a further run, with no atom moved. All the others leave it out.", "The hull is built from a list of measured and predicted phases of these elements, in the same method. Most of those were relaxed by a learned potential and then loosely by DFT, which in a few left the potential's cell as it was.", "In our tests the cohesive energies of 22 transition metals missed by 0.4 eV per atom on average, and a compound carries its elements' errors in proportion.", "The states at the Fermi level are averaged over about 0.1 eV.", "The formation energy is relative to hcp Hf, fcc Rh and fcc Al.", "Our list of phases has no other structure of this formula, so none was compared."], "values": {"formation_energy_eV_per_atom": -0.434, "energy_above_hull_meV_per_atom": 63, "cohesive_energy_eV_per_atom": 6.18, "band_gap_eV": 0.0, "states_at_fermi_level_per_eV_per_atom": 0.62, "unenhanced_sommerfeld_coefficient_mJ_per_K2_per_mol_of_atoms": 1.46, "density_g_per_cm3": 11.97, "volume_Å3_per_atom": 19.51, "magnetic_order": "none", "formation_energy_with_spin_orbit_eV_per_atom": -0.438, "band_gap_with_spin_orbit_eV": 0.0, "states_at_fermi_level_with_spin_orbit_per_eV_per_atom": 0.63, "dimensions_of_bonding": 3, "is_polar": false, "nearest_neighbours_Å": {"Rh–Al": 2.64, "Hf–Al": 2.84}, "neighbours": {"Hf": "2 Al at 2.84 Å, 2 Rh at 2.84 Å and 11 Hf at 2.98 to 3.55 Å", "Rh": "2 Al at 2.64 Å and 8 Hf at 2.84 Å", "Al": "2 Rh at 2.64 Å and 8 Hf at 2.84 Å"}, "lowest_mixture_of_other_formulas": [{"formula": "Hf6RhAl2", "space_group": "P-62m", "share_of_atoms": 0.75, "formation_energy_eV_per_atom": -0.45, "structure_is_by_analogy": true}, {"formula": "Hf2Rh", "space_group": "Fd-3m", "share_of_atoms": 0.25, "formation_energy_eV_per_atom": -0.639, "structure_is_from": "the Materials Project"}], "energy_above_that_mixture_meV_per_atom": 63}, "structure": {"cell": {"a": 6.663, "c": 5.275}, "sites": [["Hf", "8j", 0.3419, 0.8419, 0.25], ["Rh", "2a", 0, 0, 0], ["Al", "2b", 0, 0, 0.5]], "relaxed_in": "r²SCAN", "before_relaxation": {"source": "a calculated one from the Alexandria database", "space_group": "I422", "cell": {"a": 6.708, "c": 5.257}, "sites": [["Hf", "8j", 0.3425, 0.8425, 0.25], ["Rh", "2a", 0, 0, 0], ["Al", "2b", 0, 0, 0.5]]}}, "notes_on_the_results": {"notes": ["No lower state came from starting with parallel spins."]}, "run_times": {"relaxation_and_ground_state": ["The learned potential PET-MAD, first guess at the structure, which DFT may not use (6 atoms): 11 s on 4 vCPUs (AMD EPYC).", "r²SCAN single point, 5 runs (6 atoms): from 7 s (7×7×7 k-mesh, light settings) to 13 s (7×7×7 k-mesh, spin-polarised, light settings) on 4 vCPUs (AMD EPYC), summing to 52 s.", "r²SCAN relaxation (6 atoms, 7×7×7 k-mesh, 4 steps): 11 s on 4 vCPUs (AMD EPYC).", "r²SCAN relaxation (6 atoms, 768 k-points, 5 steps): 12 s on 16 vCPUs (AMD EPYC).", "r²SCAN single point with band energies (6 atoms, 360 k-points, bands at 216 k-points): 27 s on 4 vCPUs (AMD EPYC).", "r²SCAN single point with density of states (6 atoms, 6×6×6 k-mesh, 12×12×12 k-mesh for the density of states): 16 s on 4 vCPUs (AMD EPYC).", "r²SCAN+SOC single point with density of states (6 atoms, 6×6×6 k-mesh, 12×12×12 k-mesh for the density of states): 21 s on 16 vCPUs (AMD EPYC).", "Together these used 17 vCPU-minutes."]}}